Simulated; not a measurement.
{"property": "energy of a planar fault", "host": "Os", "host_structure": "hcp", "fault": "I2 stacking fault on (0 0 0 1)", "condition": "+3% of normal strain", "series": ["The I2 stacking fault on (0 0 0 1) in hcp Os, by normal strain"], "definition": "The energy is the excess over the perfect crystal, for each unit of the fault's area. The strain lies along the normal, with the plane's lattice held. Every functional's energy is at r²SCAN's constant normal stress, and counts the work done against that, which is most of the strain's effect, so their agreement on it says little.", "method": "r²SCAN, with plane waves and PAW, in a periodic cell of 12 atoms with no vacuum, and one fault in its 27 Å. The stacking defines the structure, so none was searched for. The atoms and the cell relaxed along the normal, keeping the threefold symmetry. The plane waves faded out smoothly about a cutoff of 540 eV, with Gaussian smearing of 0.2 eV, and energies are taken to zero width. It was relaxed on 22×22×3 (generalised) k-points, and its energy is on 41×41×4 (generalised). The DFT code's search for lower electronic states ran on each final structure, and included magnetic ones. PBEsol, RPBE and LDA repeated it as single points on r²SCAN's structures, at 330, 330 and 330 eV. The structures were scaled by 0.997 for PBEsol, 1.010 for RPBE and 0.992 for LDA, which brings the pure host to that functional's own volume. There is no spin–orbit coupling, and no vibration or temperature. Neighbours are listed out to 3.26 Å, or to 1.22 times the nearest one's distance if that is more.", "known_errors": "Against measured intrinsic faults in eight fcc metals, three of them from compilations, the median error was 7% (11 mJ/m²) in r²SCAN, 9% in PBEsol and 21% in RPBE. Other stackings weren't checked, nor any hcp metal but Co. Cells half as long again moved 14 faults' energies by 1.2 mJ/m² (0.5%) on average, and at most by 9 (2.5%). A metal's expansion is an estimate, corrected by the finer mesh's stress and a guessed stiffness, and can differ by 0.05 Å from its relaxed structure's. The effect of strain or of carriers hasn't been checked against measurements.", "fault_energy_mJ_per_m2": {"r2SCAN": 604, "PBEsol": 583, "RPBE": 513, "LDA": 601}, "agreement": "The methods agree on the sign. They span 91, or 16% of their mean size.", "at_the_fault_r2SCAN": {"energy_for_each_cell_of_the_plane_meV": 244.7, "area_of_that_cell_ang2": 6.49, "on_the_coarser_mesh_mJ_per_m2": 616, "expansion_along_the_normal_ang": 0.09, "layers_by_cubic_or_hexagonal_stacking": "hhhhhcchhhhh", "nearest_inequivalent_atoms": [{"element": "Os", "height_ang": -3.39, "stacking": "hexagonal", "neighbours_ang": "3 Os at 2.711, 3 Os at 2.722, 6 Os at 2.738", "bader_charge_e": 0.02}, {"element": "Os", "height_ang": -1.17, "stacking": "cubic", "neighbours_ang": "3 Os at 2.722, 6 Os at 2.738, 3 Os at 2.829", "bader_charge_e": -0.02}]}, "perfect_crystal_r2SCAN": {"space_group": "P6_3/mmc (194)", "unstrained_cell_to_which_the_indices_refer": {"a_ang": 2.738, "b_ang": 2.738, "c_ang": 4.318, "alpha": 90.0, "beta": 90.0, "gamma": 120.0}, "bulk_modulus_at_fixed_shape_and_sites_GPa": 427, "stress_xx_yy_zz_GPa_tension_positive": [6.1, 6.1, 23.5], "atoms": [{"element": "Os", "neighbours_ang": "6 Os at 2.728, 6 Os at 2.738", "bader_charge_e": 0.0}]}, "structure_r2SCAN": {"space_group": "R-3m (166)", "cell_ang": [[2.738, 0.0, 0.0], [1.369, 2.371, 0.0], [-1.369, -0.79, 26.776]], "atoms_ang": ["Os 0.000 0.000 -0.044", "Os 1.369 0.790 2.174", "Os 0.000 0.000 4.397", "Os 1.369 0.790 6.637", "Os 0.000 0.000 8.840", "Os 1.369 0.790 11.056", "Os 2.738 1.581 13.403", "Os 0.000 0.000 15.619", "Os 2.738 1.581 17.822", "Os 0.000 0.000 20.062", "Os 2.738 1.581 22.285", "Os 0.000 0.000 24.503"]}, "run_times": ["r²SCAN relaxation of the perfect crystal, in the DFT code (2 atoms): 24 s on 8 vCPUs (AMD EPYC).", "r²SCAN relaxation of a fault, with single points of it and of the perfect crystal, in the DFT code (12 atoms): 647 s on 16 vCPUs (AMD EPYC 9755).", "PBEsol search for the perfect crystal's volume, in the DFT code (2 atoms): 12 s on 8 vCPUs (AMD EPYC).", "PBEsol single points on r²SCAN's structures, in the DFT code (12 atoms): 141 s on 16 vCPUs (AMD EPYC 9755).", "RPBE search for the perfect crystal's volume, in the DFT code (2 atoms): 15 s on 8 vCPUs (AMD EPYC).", "RPBE single points on r²SCAN's structures, in the DFT code (12 atoms): 134 s on 16 vCPUs (Intel Xeon 6975P-C).", "LDA search for the perfect crystal's volume, in the DFT code (2 atoms): 12 s on 8 vCPUs (AMD EPYC).", "LDA single points on r²SCAN's structures, in the DFT code (12 atoms): 140 s on 16 vCPUs (AMD EPYC 9755)."]}